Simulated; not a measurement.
{"formula": "Mn2RuSn", "space_group": "I-4m2", "property": "relaxed structure and formation energy", "method": {"name": "r²SCAN", "program": "dft", "known_error": "On magnetic metals in our tests, it missed measured formation enthalpies by 0.08 eV per atom and volumes by 2% on average. Its competing phases and elements may have used one too. Put on one zero, their energies agreed within 0.13 meV per atom in nine of ten, but about one magnetic run in fifty ended in another state."}, "notes": ["A learned potential took the relaxation's first steps, and DFT finished it. No distortion of lower symmetry was looked for, except any that an order of spins or orbitals brings, so the crystal may be unstable against one.", "The values with spin–orbit coupling rest on a further run, with no atom moved and the spins started along c. All the others leave it out.", "The hull is built from a list of measured and predicted phases of these elements, in the same method. Most of those were relaxed by a learned potential and then loosely by DFT, which in a few left the potential's cell as it was.", "In our tests the cohesive energies of 22 transition metals missed by 0.4 eV per atom on average, and a compound carries its elements' errors in proportion.", "The states at the Fermi level are averaged over about 0.1 eV.", "A label such as Mn1 counts that element's sites, in the structure's order.", "r²SCAN puts grey tin, the reference for Sn, about 0.1 eV per atom too far below white tin, the metal (against the real difference in Mehl et al., arXiv:2010.07168). So a metal's formation energy can be about 0.1 eV too high for each Sn atom, as our fit to measured intermetallics also finds, with a wide scatter. That changes its energy above the hull only where elemental Sn is a competing phase.", "r²SCAN can give a metal moments that are too large, or that the real one lacks, and can choose the wrong order.", "r²SCAN's large moments on Mn made several metals' volumes over 5% too large in our tests."], "caution": "Some of these results are doubtful; see the notes after them.", "structure": {"cell": {"a": 3.977, "c": 7.804}, "sites": [["Mn", "2a", 0, 0, 0], ["Mn", "2c", 0, 0.5, 0.25], ["Ru", "2b", 0, 0, 0.5], ["Sn", "2d", 0, 0.5, 0.75]], "relaxed_in": "r²SCAN", "before_relaxation": {"source": "a calculated one from the Materials Project", "space_group": "F-43m", "cell": {"a": 6.281}, "sites": [["Mn", "4a", 0, 0, 0], ["Mn", "4c", 0.25, 0.25, 0.25], ["Ru", "4b", 0.5, 0.5, 0.5], ["Sn", "4d", 0.75, 0.75, 0.75]]}}, "values": {"formation_energy_eV_per_atom": -0.197, "energy_above_hull_meV_per_atom": 0, "cohesive_energy_eV_per_atom": 4.2, "band_gap_eV": 0.0, "states_at_fermi_level_per_eV_per_atom": 0.34, "unenhanced_sommerfeld_coefficient_mJ_per_K2_per_mol_of_atoms": 0.81, "density_g_per_cm3": 8.87, "volume_Å3_per_atom": 15.43, "magnetic_order": "ferrimagnetic", "kind_of_order_is_decided_in_this_method": true, "net_moment_μB_per_formula_unit": 0.0, "formation_energy_with_spin_orbit_eV_per_atom": -0.196, "band_gap_with_spin_orbit_eV": 0.0, "states_at_fermi_level_with_spin_orbit_per_eV_per_atom": 0.35, "dimensions_of_bonding": 3, "is_polar": false, "nearest_neighbours_Å": {"Mn–Mn": 2.79, "Mn–Ru": 2.79, "Mn–Sn": 2.79}, "neighbours": {"Mn1": "4 Mn at 2.79 Å, 4 Sn at 2.79 Å and 4 Ru at 2.81 Å [cuboctahedron]", "Mn2": "4 Mn at 2.79 Å, 4 Ru at 2.79 Å and 4 Sn at 2.81 Å [cuboctahedron]", "Ru": "8 Mn (4 at 2.79 and 4 at 2.81 Å) and 4 Sn at 2.79 Å [cuboctahedron]", "Sn": "8 Mn (4 at 2.79 and 4 at 2.81 Å) and 4 Ru at 2.79 Å [cuboctahedron]"}, "shortest_distances_of_other_pairs_Å": {"Ru–Ru": 3.98, "Sn–Sn": 3.98}, "lowest_mixture_of_other_formulas": [{"formula": "Mn3Ru", "space_group": "P4/mmm", "share_of_atoms": 0.615, "formation_energy_eV_per_atom": -0.151, "structure_is_from": "our own calculations"}, {"formula": "Ru3Sn7", "space_group": "Im-3m", "share_of_atoms": 0.321, "formation_energy_eV_per_atom": -0.166, "structure_is_from": "the Materials Project"}, {"formula": "Mn3Sn2", "space_group": "Pnma", "share_of_atoms": 0.064, "formation_energy_eV_per_atom": -0.062, "structure_is_from": "the Materials Project"}], "energy_above_that_mixture_meV_per_atom": -47}, "notes_on_the_results": {"notes": ["The crystal's relaxation began in space group F-43m with 4 atoms in the primitive cell, and didn't keep that symmetry.", "The formation energy is relative to antiferromagnetic δ-Mn (lower in r²SCAN than its usual form), hcp Ru and grey Sn.", "Another structure of this formula, one from the Materials Project in space group F-43m, lies 70 meV per atom above the crystal.", "Its opposed Mn moments are equal, as in an antiferromagnet, and it counts as ferrimagnetic only because no symmetry relates their sites.", "Against the structure on which the magnetic orders were first compared, the lowest one's relaxation strains the crystal by up to 21.2%."]}, "run_times": {"relaxation_and_ground_state": ["r²SCAN single point, 17 runs (spin-polarised): from 6 s (4 atoms, 5×5×5 k-mesh) to 2.5 min (16 atoms, 864 k-points) on 4 vCPUs, summing to 12 min.", "r²SCAN relaxation, 10 runs (spin-polarised): from 15 s (4 atoms, 9×9×9 k-mesh, 5 steps) to 5.9 min (16 atoms, 256 k-points, 10 steps) on 4 vCPUs, summing to 20 min.", "r²SCAN relaxation (16 atoms, 150 k-points, spin-polarised, 5 steps): 25 s on 16 vCPUs (AMD EPYC).", "r²SCAN single point (4 atoms, 9×9×9 k-mesh, spin-polarised, light settings): 15 s on 4 vCPUs (Intel Xeon Platinum 8259CL).", "r²SCAN single point with band energies (4 atoms, 3,456 k-points, bands at 301 k-points, spin-polarised): 48 s on 4 vCPUs (Intel Xeon 6975P-C).", "r²SCAN single point with density of states (4 atoms, 15×15×15 k-mesh, spin-polarised): 52 s on 4 vCPUs (Intel Xeon Platinum 8259CL).", "r²SCAN+SOC single point with density of states (4 atoms, 15×15×15 k-mesh): 13 min on 4 vCPUs (Intel Xeon Platinum 8375C).", "Together these used 3.2 vCPU-hours."]}}